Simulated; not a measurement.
{"formula": "Mn2RuIr", "space_group": "P4/mmm", "property": "relaxed structure and formation energy", "method": {"name": "r²SCAN", "program": "dft", "known_error": "On magnetic metals in our tests, it missed measured formation enthalpies by 0.08 eV per atom and volumes by 2% on average. Its competing phases and elements may have used any of our builds. Put on one zero, their energies agreed within 0.13 meV per atom in nine of ten, but about one magnetic run in fifty ended in another state."}, "notes": ["A learned potential took the relaxation's first steps, and DFT finished it. No distortion of lower symmetry was looked for, except any that an order of spins or orbitals brings, so the crystal may be unstable against one.", "In our tests the cohesive energies of 22 transition metals missed by 0.4 eV per atom on average, and a compound carries its elements' errors in proportion.", "The states at the Fermi level are averaged over about 0.1 eV.", "The formation energy is relative to antiferromagnetic δ-Mn (lower in r²SCAN than its usual form), hcp Ru and fcc Ir.", "Our list of phases has no other structure of this formula, so none was compared.", "r²SCAN can give a metal moments that are too large, or that the real one lacks, and can choose the wrong order.", "r²SCAN's large moments on Mn made several metals' volumes over 5% too large in our tests."], "caution": "Some of these results are doubtful; see the notes after them.", "values": {"formation_energy_eV_per_atom": -0.303, "energy_above_hull_meV_per_atom": 12, "cohesive_energy_eV_per_atom": 5.27, "band_gap_eV": 0.0, "states_at_fermi_level_per_eV_per_atom": 0.7, "unenhanced_sommerfeld_coefficient_mJ_per_K2_per_mol_of_atoms": 1.66, "density_g_per_cm3": 12.46, "volume_Å3_per_atom": 13.43, "magnetic_order": "antiferromagnetic", "kind_of_order_is_decided_in_this_method": true, "net_moment_μB_per_formula_unit": 0.0, "formation_energy_with_spin_orbit_eV_per_atom": -0.303, "band_gap_with_spin_orbit_eV": 0.0, "states_at_fermi_level_with_spin_orbit_per_eV_per_atom": 0.72, "dimensions_of_bonding": 3, "is_polar": false, "nearest_neighbours_Å": {"Mn–Ir": 2.64, "Mn–Ru": 2.64}, "neighbours": {"Mn": "4 Ru at 2.64 Å, 4 Ir at 2.64 Å and 4 Mn at 2.72 Å [cuboctahedron]", "Ru": "8 Mn at 2.64 Å and 4 Ir at 2.72 Å [cuboctahedron]", "Ir": "8 Mn at 2.64 Å and 4 Ru at 2.72 Å [cuboctahedron]"}, "shortest_distances_of_other_pairs_Å": {"Ru–Ru": 3.63, "Ir–Ir": 3.63}, "lowest_mixture_of_other_formulas": [{"formula": "Mn2Ir", "space_group": "Cmmm", "share_of_atoms": 0.75, "formation_energy_eV_per_atom": -0.42, "structure_is_from": "our own calculations"}, {"formula": "Ru", "share_of_atoms": 0.25}], "energy_above_that_mixture_meV_per_atom": 12}, "structure": {"cell": {"a": 3.846, "c": 3.631}, "sites": [["Mn", "2e", 0, 0.5, 0.5], ["Ru", "1a", 0, 0, 0], ["Ir", "1c", 0.5, 0.5, 0]], "relaxed_in": "r²SCAN", "before_relaxation": {"source": "a calculated one from the Open Quantum Materials Database", "space_group": "Pmm2", "cell": {"a": 2.651, "b": 4.127, "c": 4.538}, "sites": [["Mn", "1a", 0, 0, 0], ["Mn", "1b", 0, 0.5, 0.3152], ["Ru", "1c", 0.5, 0, 0.4723], ["Ir", "1d", 0.5, 0.5, 0.8361]]}}, "notes_on_the_results": {"notes": ["The values with spin–orbit coupling rest on a further run, with no atom moved and the spins started along c. All the others leave it out. The coupling's change in the states at the Fermi level is only rough, above all near a band's edge, since its tetrahedra aren't corrected for the bands' curvature.", "The hull is built from a list of measured and predicted phases of these elements, in the same method. Most of those were relaxed by a learned potential and then loosely by DFT, which in a few left the potential's cell as it was. Where a further search of such a phase's structure and magnetic order ended lower and lowers the hull, that result counts.", "The crystal's relaxation moved far from the starting structure.", "The crystal's relaxation began in space group Pmm2 with 4 atoms in the primitive cell, and ended within 0.03 Å of the higher symmetry of space group P4/mmm."]}, "run_times": {"relaxation_and_ground_state": ["The learned potential PET-OMat, first guess at the structure, which DFT may not use (4 atoms): 13 s on 4 vCPUs (AMD EPYC).", "r²SCAN single point, 5 runs (4 atoms, spin-polarised): from 14 s (784 k-points, light settings) to 40 s (840 k-points, light settings) on 4 vCPUs (AMD EPYC), summing to 1.8 min.", "r²SCAN relaxation, 14 runs (spin-polarised): from 9 s (4 atoms, 686 k-points, 6 steps) to 45 s (16 atoms, 192 k-points, 5 steps) on 16 vCPUs (AMD EPYC), summing to 5.7 min.", "r²SCAN relaxation, 2 runs (4 atoms, spin-polarised): 14 s (648 k-points, 4 steps) and 27 s (686 k-points, 11 steps) on 4 vCPUs (AMD EPYC).", "r²SCAN single point, 21 runs (spin-polarised): from 6 s (4 atoms, 180 k-points) to 30 s (16 atoms, 224 k-points, light settings) on 4 vCPUs (AMD EPYC), summing to 5.6 min.", "r²SCAN single point, 4 runs (spin-polarised): from 9 s to 22 s (both of those: 16 atoms, 256 k-points, light settings) on 16 vCPUs (AMD EPYC), summing to 63 s.", "r²SCAN single point with band energies (4 atoms, 3,744 k-points, bands at 615 k-points, spin-polarised): 17 s on 16 vCPUs (AMD EPYC).", "r²SCAN single point with density of states (4 atoms, 2,662 k-points, spin-polarised): 15 s on 16 vCPUs (AMD EPYC).", "r²SCAN+SOC single point with density of states (4 atoms, 2,662 k-points): 25 s on 16 vCPUs (AMD EPYC).", "Together these used 2.6 vCPU-hours."]}}